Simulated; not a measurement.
{"material": "amorphous GeO₂ on SiGe", "family": "amorphous insulators on silicon, germanium and other cubic channels", "design": {"channel": "SiGe", "host": "Ge", "guest": null, "share": 0.4, "nitrogen": 0}, "what": "one periodic stack of amorphous GeO₂ and SiGe(001), with two interfaces", "formula": "Ge88O104Si44", "method": "A stack is periodic, with two abrupt interfaces on SiGe(001), and has no native oxide, interlayer, hydrogen or fixed charge. The insulator has just enough extra anions to take the electrons of the faces' cut bonds. The channel is an unstrained, ordered cell of eight atoms, and not a random alloy. The insulator was melted and quenched between the faces by the learned potential PET-MAD, with every mass set to 25 u, under restraints that keep the channel whole, its back bonds free of anions, the anions apart and the film unpolarised. Then r²SCAN relaxed it for up to about eight steps at one k-point, with the channel's inner planes held, and lined up the two sides by the potentials at their atoms. The insulator's edges are medians over 6 cells of the glass alone, which PET-MAD quenched and r²SCAN relaxed. They are from PBE0 with 1/ε∞ of exact exchange, in one snapshot of PET-MAD's zero-point and 300 K vibrations. The channel's edges are HSE06's at r²SCAN's lattice, with the valence edge raised as spin–orbit coupling raises r²SCAN's. The code is our DFT code, but for the channel's lattice and spin–orbit shift and the glass's ε∞, which are VASP's.", "check_against_measurements": {"summary": "This method failed its check, against internal photoemission from one group on 12 channels and photoemission from seven groups on silicon. Between channels, a change in the insulator's conduction edge over the channel's valence edge was 0.68 eV off (root mean square), where 0.5 was allowed and predicting no change gives 0.70. A change of insulator was 0.69 eV off for electrons, against 0.64, and 0.87 for holes, against 0.92. Without silica, both were about twice as far off as predicting no change. Against internal photoemission, the conduction edges of insulators other than silica lay 0.5 eV too low on silicon, on average, and 0.5 eV too high on germanium. Barriers for holes were 0.7 eV too high on average, and Al₂O₃'s and HfO₂'s on silicon 0.9 to 2.3 eV too high. Nine of the alloy channels weren't compared, SiGe among them. The channel's gap, which the barrier for electrons subtracts, is unchecked, as are the density, the permittivity and the bonds.", "properties": {}}, "caveats": ["The potential feels no long-range field, and it sets where the ions near the interface end up, and so the interface's dipole. Melting eight pairs again in r²SCAN moved their mean barriers by up to 0.7 eV, and the standard errors leave that out.", "A stack has a gap if r²SCAN gives it over 0.3 eV at its one k-point. The others are averaged in, and the mean is unsound if they are the majority.", "By our own rule, a cell is partly crystallised if its cations' strongest Bragg peak is over half a perfect crystal's. Glassy ones have 0.15 to 0.4 of it, and some lie between.", "The hybrid's gaps of these glasses can miss those of real films by about 2 eV either way. Silica's is 9.9 eV against a measured 8.9 (Afanas'ev and Stesmans, 2000)."], "this_stack": {"electron_barrier_ev": 1.802, "hole_barrier_ev": 3.963, "r2scan_gap_at_one_k_point_ev": 0.367}, "mean_of_all_stacks": {"electron_barrier_ev": null, "hole_barrier_ev": null, "percent_with_a_gap": 40.0}, "partly_crystallised": false, "strongest_bragg_peak_of_the_cations": 0.19, "mean_atom_of_the_channel_faces": {"bonds_to_insulator_anions": 2.062, "bonds_to_insulator_cations": 0.0, "bonds_along_the_face": 0.0, "share_with_under_four_bonds": 0.0}, "largest_force_left_ev_angstrom": 0.081, "quench_ps": 13.8, "structure_from_learned_potential": {"lattice_angstrom": [[11.106, 0.0, 0.0], [0.0, 11.106, 0.0], [0.0, 0.0, 35.126]], "sites_fractional": [["Si", 0.0079, 0.9969, 0.386], ["Ge", 0.2057, 0.2123, 0.3959], ["Si", 0.0037, 0.5327, 0.4091], ["Ge", 0.235, 0.7201, 0.3924], ["Si", 0.5275, 0.0124, 0.3963], ["Ge", 0.7431, 0.2174, 0.3961], ["Si", 0.5202, 0.4925, 0.4031], ["Ge", 0.7949, 0.8007, 0.3898], ["Si", 0.1093, 0.3788, 0.3588], ["Ge", 0.3772, 0.1205, 0.3593], ["Si", 0.1293, 0.8657, 0.3519], ["Ge", 0.3937, 0.6125, 0.3585], ["Si", 0.6262, 0.3699, 0.3592], ["Ge", 0.8826, 0.125, 0.3509], ["Si", 0.6287, 0.884, 0.3528], ["Ge", 0.8858, 0.6212, 0.3566], ["Si", 0.0064, 0.256, 0.3154], ["Ge", 0.2526, 0.0007, 0.3163], ["Si", 0.0023, 0.7457, 0.3148], ["Ge", 0.2487, 0.4951, 0.3189], ["Si", 0.5006, 0.249, 0.3186], ["Ge", 0.7486, 0.005, 0.3133], ["Si", 0.5053, 0.7487, 0.3175], ["Ge", 0.7462, 0.4997, 0.3183], ["Si", 0.1223, 0.125, 0.2767], ["Ge", 0.3778, 0.375, 0.2767], ["Si", 0.1223, 0.625, 0.2767], ["Ge", 0.3778, 0.875, 0.2767], ["Si", 0.6223, 0.125, 0.2767], ["Ge", 0.8778, 0.375, 0.2767], ["Si", 0.6223, 0.625, 0.2767], ["Ge", 0.8778, 0.875, 0.2767], ["Si", 0.0027, 0.0, 0.2371], ["Ge", 0.2472, 0.25, 0.2371], ["Si", 0.0027, 0.5, 0.2371], ["Ge", 0.2472, 0.75, 0.2371], ["Si", 0.5027, 0.0, 0.2371], ["Ge", 0.7472, 0.25, 0.2371], ["Si", 0.5027, 0.5, 0.2371], ["Ge", 0.7472, 0.75, 0.2371], ["Si", 0.1223, 0.375, 0.1976], ["Ge", 0.3778, 0.125, 0.1976], ["Si", 0.1223, 0.875, 0.1976], ["Ge", 0.3778, 0.625, 0.1976], ["Si", 0.6223, 0.375, 0.1976], ["Ge", 0.8778, 0.125, 0.1976], ["Si", 0.6223, 0.875, 0.1976], ["Ge", 0.8778, 0.625, 0.1976], ["Si", 0.0027, 0.25, 0.1581], ["Ge", 0.2472, 0.0, 0.1581], ["Si", 0.0027, 0.75, 0.1581], ["Ge", 0.2472, 0.5, 0.1581], ["Si", 0.5027, 0.25, 0.1581], ["Ge", 0.7472, 0.0, 0.1581], ["Si", 0.5027, 0.75, 0.1581], ["Ge", 0.7472, 0.5, 0.1581], ["Si", 0.1223, 0.125, 0.1186], ["Ge", 0.3778, 0.375, 0.1186], ["Si", 0.1223, 0.625, 0.1186], ["Ge", 0.3778, 0.875, 0.1186], ["Si", 0.6223, 0.125, 0.1186], ["Ge", 0.8778, 0.375, 0.1186], ["Si", 0.6223, 0.625, 0.1186], ["Ge", 0.8778, 0.875, 0.1186], ["Si", 0.0058, 0.0016, 0.0761], ["Ge", 0.2426, 0.255, 0.0788], ["Si", 0.9956, 0.5104, 0.079], ["Ge", 0.2505, 0.7505, 0.0756], ["Si", 0.5033, 0.9995, 0.0828], ["Ge", 0.7557, 0.2442, 0.0796], ["Si", 0.5019, 0.5047, 0.0771], ["Ge", 0.7479, 0.7492, 0.0766], ["Si", 0.1183, 0.391, 0.0411], ["Ge", 0.3853, 0.1273, 0.0463], ["Si", 0.1314, 0.8843, 0.0343], ["Ge", 0.387, 0.6334, 0.0327], ["Si", 0.6289, 0.371, 0.0432], ["Ge", 0.8966, 0.1405, 0.0354], ["Si", 0.6192, 0.8855, 0.0418], ["Ge", 0.8844, 0.6355, 0.0336], ["Si", 0.0056, 0.2927, 0.9939], ["Ge", 0.2859, 0.0098, 0.998], ["Si", 0.0322, 0.7455, 0.9924], ["Ge", 0.228, 0.5204, 0.9963], ["Si", 0.5155, 0.2353, 0.0067], ["Ge", 0.7264, 0.0369, 0.0052], ["Si", 0.4895, 0.7959, 0.9963], ["Ge", 0.7708, 0.4689, 0.0013], ["O", 0.2827, 0.6341, 0.5231], ["O", 0.5367, 0.7523, 0.8801], ["O", 0.2789, 0.7733, 0.4375], ["O", 0.4375, 0.7788, 0.7371], ["Ge", 0.8659, 0.3988, 0.866], ["Ge", 0.6065, 0.3939, 0.6126], ["O", 0.776, 0.8431, 0.6857], ["O", 0.2699, 0.0398, 0.5544], ["O", 0.9012, 0.6565, 0.6061], ["O", 0.8773, 0.2415, 0.7278], ["O", 0.5179, 0.4574, 0.8], ["Ge", 0.4026, 0.8086, 0.6894], ["O", 0.341, 0.7263, 0.8106], ["Ge", 0.3999, 0.8351, 0.4619], ["O", 0.0106, 0.1496, 0.8347], ["O", 0.9143, 0.6193, 0.4358], ["Ge", 0.2368, 0.7414, 0.8482], ["O", 0.2869, 0.4201, 0.6608], ["O", 0.1925, 0.607, 0.8702], ["Ge", 0.6635, 0.433, 0.9194], ["O", 0.6825, 0.6285, 0.8294], ["O", 0.1241, 0.6389, 0.98], ["O", 0.2881, 0.9533, 0.775], ["O", 0.2818, 0.1068, 0.9584], ["O", 0.1061, 0.2534, 0.9637], ["O", 0.9088, 0.9084, 0.4063], ["Ge", 0.1492, 0.2173, 0.8281], ["O", 0.1747, 0.3412, 0.8585], ["Ge", 0.3844, 0.5336, 0.6458], ["Ge", 0.1676, 0.9914, 0.6743], ["Ge", 0.6178, 0.8211, 0.9178], ["Ge", 0.0182, 0.5532, 0.605], ["O", 0.7199, 0.4951, 0.6008], ["O", 0.1927, 0.0612, 0.6308], ["O", 0.1933, 0.5124, 0.7986], ["Ge", 0.901, 0.1204, 0.8692], ["O", 0.7126, 0.6836, 0.7482], ["O", 0.0231, 0.5987, 0.5058], ["Ge", 0.1345, 0.4858, 0.8439], ["O", 0.7535, 0.0984, 0.8501], ["Ge", 0.9749, 0.1928, 0.6913], ["Ge", 0.8699, 0.9067, 0.9316], ["O", 0.466, 0.9428, 0.4315], ["O", 0.6139, 0.1417, 0.989], ["O", 0.6688, 0.2524, 0.6223], ["O", 0.2992, 0.8411, 0.8814], ["O", 0.9435, 0.0165, 0.905], ["O", 0.8868, 0.3711, 0.9806], ["O", 0.1159, 0.82, 0.8294], ["O", 0.6604, 0.1464, 0.6971], ["O", 0.5226, 0.8737, 0.6666], ["O", 0.76, 0.5923, 0.6744], ["O", 0.6743, 0.7519, 0.6159], ["Ge", 0.2222, 0.398, 0.7651], ["Ge", 0.9016, 0.3315, 0.4674], ["O", 0.9711, 0.2672, 0.5071], ["Ge", 0.7435, 0.7226, 0.7956], ["Ge", 0.9891, 0.8407, 0.8027], ["Ge", 0.4488, 0.8862, 0.8736], ["O", 0.3468, 0.2712, 0.906], ["O", 0.9002, 0.7113, 0.8011], ["O", 0.3092, 0.8105, 0.5808], ["Ge", 0.2803, 0.2721, 0.9528], ["Ge", 0.3139, 0.8004, 0.7674], ["Ge", 0.2756, 0.6616, 0.5726], ["O", 0.7996, 0.4872, 0.902], ["Ge", 0.0619, 0.7942, 0.7214], ["O", 0.5221, 0.9164, 0.5585], ["O", 0.2556, 0.2401, 0.4431], ["O", 0.5781, 0.7542, 0.9618], ["O", 0.5123, 0.1421, 0.5405], ["O", 0.7066, 0.8055, 0.4318], ["Ge", 0.8019, 0.702, 0.7077], ["Ge", 0.4354, 0.2732, 0.5507], ["O", 0.3701, 0.3612, 0.7556], ["O", 0.9768, 0.4856, 0.8449], ["O", 0.0505, 0.3072, 0.6668], ["O", 0.4869, 0.2562, 0.8381], ["O", 0.1458, 0.268, 0.7809], ["O", 0.3655, 0.5607, 0.5969], ["Ge", 0.76, 0.9971, 0.8116], ["O", 0.3589, 0.6725, 0.6678], ["Ge", 0.6304, 0.037, 0.5531], ["Ge", 0.7606, 0.6237, 0.6254], ["O", 0.7719, 0.8116, 0.9061], ["O", 0.8945, 0.2648, 0.8904], ["Ge", 0.6475, 0.6907, 0.459], ["O", 0.4691, 0.9703, 0.8326], ["Ge", 0.4921, 0.302, 0.7849], ["O", 0.62, 0.5687, 0.4271], ["O", 0.5313, 0.3813, 0.5694], ["O", 0.0923, 0.0943, 0.7041], ["Ge", 0.3684, 0.9195, 0.5497], ["Ge", 0.7292, 0.1909, 0.7402], ["Ge", 0.8822, 0.5889, 0.484], ["O", 0.5333, 0.957, 0.911], ["O", 0.1686, 0.4023, 0.5336], ["O", 0.6611, 0.497, 0.9642], ["O", 0.2498, 0.435, 0.9548], ["O", 0.0726, 0.5457, 0.6514], ["O", 0.3834, 0.8871, 0.983], ["O", 0.7476, 0.381, 0.8332], ["O", 0.8155, 0.4468, 0.4871], ["O", 0.1233, 0.6296, 0.5777], ["O", 0.7605, 0.9675, 0.9613], ["Ge", 0.1395, 0.4303, 0.6779], ["Ge", 0.3693, 0.0535, 0.8041], ["O", 0.1435, 0.4567, 0.7262], ["O", 0.9755, 0.8181, 0.9562], ["Ge", 0.6275, 0.4848, 0.8325], ["O", 0.0096, 0.8949, 0.7564], ["O", 0.3987, 0.3322, 0.5057], ["O", 0.9043, 0.9482, 0.8262], ["O", 0.4202, 0.3014, 0.9795], ["Ge", 0.7268, 0.1412, 0.6524], ["O", 0.8837, 0.1344, 0.6547], ["O", 0.3372, 0.9, 0.5011], ["O", 0.5253, 0.4641, 0.6495], ["O", 0.0774, 0.1924, 0.5736], ["O", 0.5531, 0.4684, 0.8805], ["O", 0.955, 0.6807, 0.7163], ["O", 0.3049, 0.9331, 0.6896], ["O", 0.6878, 0.0076, 0.6279], ["O", 0.2306, 0.4867, 0.4641], ["O", 0.3229, 0.2561, 0.5861], ["O", 0.1959, 0.7357, 0.7403], ["Ge", 0.042, 0.3231, 0.5493], ["O", 0.68, 0.8627, 0.8071], ["O", 0.6089, 0.2836, 0.9161], ["O", 0.0755, 0.8619, 0.6764], ["O", 0.6377, 0.2971, 0.7616], ["O", 0.263, 0.1137, 0.8356], ["O", 0.1288, 0.6059, 0.4047], ["Ge", 0.3287, 0.3633, 0.4633], ["Ge", 0.2172, 0.1377, 0.5888], ["Ge", 0.17, 0.5367, 0.5075], ["O", 0.4378, 0.4056, 0.4288], ["O", 0.6275, 0.1111, 0.4089], ["O", 0.4524, 0.1467, 0.7748], ["O", 0.7547, 0.674, 0.4956], ["O", 0.0984, 0.0914, 0.4076], ["O", 0.9693, 0.4217, 0.5809], ["Ge", 0.483, 0.3019, 0.8847], ["O", 0.5073, 0.7293, 0.4766], ["Ge", 0.6676, 0.867, 0.65], ["O", 0.9979, 0.4027, 0.4329], ["O", 0.7512, 0.0608, 0.767], ["O", 0.8092, 0.234, 0.4422]]}, "structure_after_r2scan": {"lattice_angstrom": [[11.106, 0.0, 0.0], [0.0, 11.106, 0.0], [0.0, 0.0, 35.126]], "sites_fractional": [["Si", 0.0025, 0.9951, 0.3875], ["Ge", 0.2023, 0.2048, 0.3981], ["Si", 0.9882, 0.5536, 0.4113], ["Ge", 0.2277, 0.723, 0.3926], ["Si", 0.5241, 0.0101, 0.397], ["Ge", 0.7359, 0.2158, 0.3963], ["Si", 0.5121, 0.4938, 0.4029], ["Ge", 0.7881, 0.8039, 0.3921], ["Si", 0.1231, 0.3639, 0.3557], ["Ge", 0.3742, 0.1182, 0.359], ["Si", 0.1242, 0.8664, 0.3527], ["Ge", 0.3898, 0.6176, 0.3599], ["Si", 0.6216, 0.369, 0.3606], ["Ge", 0.8777, 0.1239, 0.3523], ["Si", 0.625, 0.8832, 0.353], ["Ge", 0.8774, 0.6234, 0.3568], ["Si", 0.0015, 0.2518, 0.3154], ["Ge", 0.2489, 0.9982, 0.3162], ["Si", 0.9999, 0.7448, 0.3154], ["Ge", 0.25, 0.4977, 0.3191], ["Si", 0.4986, 0.2485, 0.3189], ["Ge", 0.7472, 0.003, 0.3136], ["Si", 0.5031, 0.7481, 0.3173], ["Ge", 0.7432, 0.4964, 0.3186], ["Si", 0.1223, 0.125, 0.2767], ["Ge", 0.3778, 0.375, 0.2767], ["Si", 0.1223, 0.625, 0.2767], ["Ge", 0.3778, 0.875, 0.2767], ["Si", 0.6223, 0.125, 0.2767], ["Ge", 0.8778, 0.375, 0.2767], ["Si", 0.6223, 0.625, 0.2767], ["Ge", 0.8778, 0.875, 0.2767], ["Si", 0.0027, 0.0, 0.2371], ["Ge", 0.2472, 0.25, 0.2371], ["Si", 0.0027, 0.5, 0.2371], ["Ge", 0.2472, 0.75, 0.2371], ["Si", 0.5027, 0.0, 0.2371], ["Ge", 0.7472, 0.25, 0.2371], ["Si", 0.5027, 0.5, 0.2371], ["Ge", 0.7472, 0.75, 0.2371], ["Si", 0.1223, 0.375, 0.1976], ["Ge", 0.3778, 0.125, 0.1976], ["Si", 0.1223, 0.875, 0.1976], ["Ge", 0.3778, 0.625, 0.1976], ["Si", 0.6223, 0.375, 0.1976], ["Ge", 0.8778, 0.125, 0.1976], ["Si", 0.6223, 0.875, 0.1976], ["Ge", 0.8778, 0.625, 0.1976], ["Si", 0.0027, 0.25, 0.1581], ["Ge", 0.2472, 0.0, 0.1581], ["Si", 0.0027, 0.75, 0.1581], ["Ge", 0.2472, 0.5, 0.1581], ["Si", 0.5027, 0.25, 0.1581], ["Ge", 0.7472, 0.0, 0.1581], ["Si", 0.5027, 0.75, 0.1581], ["Ge", 0.7472, 0.5, 0.1581], ["Si", 0.1223, 0.125, 0.1186], ["Ge", 0.3778, 0.375, 0.1186], ["Si", 0.1223, 0.625, 0.1186], ["Ge", 0.3778, 0.875, 0.1186], ["Si", 0.6223, 0.125, 0.1186], ["Ge", 0.8778, 0.375, 0.1186], ["Si", 0.6223, 0.625, 0.1186], ["Ge", 0.8778, 0.875, 0.1186], ["Si", 0.0035, 0.0016, 0.0767], ["Ge", 0.2418, 0.2551, 0.08], ["Si", 0.9937, 0.5103, 0.0795], ["Ge", 0.2493, 0.75, 0.0762], ["Si", 0.5021, 0.9996, 0.0834], ["Ge", 0.7543, 0.2444, 0.0798], ["Si", 0.5007, 0.5045, 0.0777], ["Ge", 0.7465, 0.7497, 0.0774], ["Si", 0.116, 0.3883, 0.0427], ["Ge", 0.3812, 0.1258, 0.0473], ["Si", 0.1268, 0.8818, 0.0355], ["Ge", 0.3834, 0.6294, 0.0333], ["Si", 0.6234, 0.3685, 0.0438], ["Ge", 0.8918, 0.1363, 0.0352], ["Si", 0.6165, 0.8829, 0.0425], ["Ge", 0.8775, 0.6323, 0.034], ["Si", 0.0004, 0.2903, 0.9967], ["Ge", 0.2804, 0.0047, 0.0005], ["Si", 0.0259, 0.7408, 0.9955], ["Ge", 0.2222, 0.517, 0.9985], ["Si", 0.5112, 0.2321, 0.0077], ["Ge", 0.7215, 0.0321, 0.0059], ["Si", 0.4838, 0.792, 0.9991], ["Ge", 0.7646, 0.4643, 0.0023], ["O", 0.2554, 0.6431, 0.5234], ["O", 0.5284, 0.7324, 0.8813], ["O", 0.2651, 0.7738, 0.4388], ["O", 0.4115, 0.7628, 0.7327], ["Ge", 0.8501, 0.3731, 0.867], ["Ge", 0.5833, 0.3741, 0.614], ["O", 0.7321, 0.8223, 0.6881], ["O", 0.2426, 0.0271, 0.555], ["O", 0.8742, 0.6471, 0.6093], ["O", 0.851, 0.2249, 0.7276], ["O", 0.5022, 0.4382, 0.8017], ["Ge", 0.3711, 0.7948, 0.6855], ["O", 0.3193, 0.7023, 0.8065], ["Ge", 0.3887, 0.835, 0.4619], ["O", 0.9905, 0.1321, 0.833], ["O", 0.9138, 0.6399, 0.4413], ["Ge", 0.2209, 0.7176, 0.8456], ["O", 0.2609, 0.4032, 0.6574], ["O", 0.1764, 0.5839, 0.8678], ["Ge", 0.6501, 0.4153, 0.9209], ["O", 0.6753, 0.6046, 0.8321], ["O", 0.1204, 0.637, 0.9828], ["O", 0.2687, 0.9335, 0.7744], ["O", 0.2736, 0.1023, 0.9611], ["O", 0.0989, 0.2508, 0.9655], ["O", 0.9036, 0.9076, 0.4086], ["Ge", 0.1323, 0.1935, 0.827], ["O", 0.1606, 0.3181, 0.8569], ["Ge", 0.3565, 0.5193, 0.6428], ["Ge", 0.1386, 0.9829, 0.6725], ["Ge", 0.6047, 0.8071, 0.919], ["Ge", 0.0002, 0.5554, 0.6063], ["O", 0.7088, 0.4636, 0.6056], ["O", 0.1698, 0.0626, 0.631], ["O", 0.1691, 0.4889, 0.7967], ["Ge", 0.8864, 0.0966, 0.8688], ["O", 0.6915, 0.6573, 0.7508], ["O", 0.0017, 0.5852, 0.5114], ["Ge", 0.1163, 0.4618, 0.8426], ["O", 0.7365, 0.0745, 0.8512], ["Ge", 0.9467, 0.1825, 0.6901], ["Ge", 0.8588, 0.8928, 0.9332], ["O", 0.459, 0.9406, 0.4317], ["O", 0.6107, 0.1393, 0.9904], ["O", 0.6256, 0.2255, 0.624], ["O", 0.2877, 0.8114, 0.8796], ["O", 0.9346, 0.9947, 0.9042], ["O", 0.8826, 0.3688, 0.9827], ["O", 0.0993, 0.8021, 0.8296], ["O", 0.6372, 0.1186, 0.6981], ["O", 0.4856, 0.8633, 0.6606], ["O", 0.7347, 0.5699, 0.6768], ["O", 0.6415, 0.722, 0.6178], ["Ge", 0.2045, 0.3743, 0.7641], ["Ge", 0.8935, 0.3385, 0.4647], ["O", 0.9714, 0.2842, 0.5043], ["Ge", 0.729, 0.6996, 0.7973], ["Ge", 0.9734, 0.8224, 0.8023], ["Ge", 0.4359, 0.8618, 0.8731], ["O", 0.3304, 0.266, 0.9075], ["O", 0.8863, 0.6918, 0.8007], ["O", 0.3059, 0.8056, 0.582], ["Ge", 0.2708, 0.2677, 0.9553], ["Ge", 0.2906, 0.7815, 0.7643], ["Ge", 0.2535, 0.6626, 0.5733], ["O", 0.788, 0.4626, 0.9033], ["Ge", 0.0354, 0.784, 0.7197], ["O", 0.5075, 0.9209, 0.5605], ["O", 0.2484, 0.238, 0.4452], ["O", 0.5678, 0.7455, 0.9639], ["O", 0.4794, 0.1377, 0.537], ["O", 0.7007, 0.8046, 0.4343], ["Ge", 0.7723, 0.6832, 0.7091], ["Ge", 0.413, 0.2731, 0.5492], ["O", 0.3546, 0.3436, 0.7567], ["O", 0.9594, 0.4608, 0.8454], ["O", 0.0185, 0.2994, 0.6658], ["O", 0.4683, 0.2376, 0.8397], ["O", 0.1319, 0.2418, 0.7795], ["O", 0.3379, 0.5489, 0.5941], ["Ge", 0.7418, 0.9754, 0.8122], ["O", 0.3251, 0.6575, 0.6649], ["Ge", 0.6064, 0.0464, 0.5524], ["Ge", 0.7367, 0.6001, 0.6277], ["O", 0.7595, 0.7959, 0.9091], ["O", 0.8795, 0.2391, 0.8912], ["Ge", 0.6352, 0.6895, 0.4601], ["O", 0.4522, 0.9458, 0.8318], ["Ge", 0.4737, 0.2827, 0.7866], ["O", 0.6122, 0.5676, 0.428], ["O", 0.5164, 0.3706, 0.5695], ["O", 0.0653, 0.0854, 0.7028], ["Ge", 0.3541, 0.9181, 0.5501], ["Ge", 0.7059, 0.1688, 0.7406], ["Ge", 0.8662, 0.591, 0.4865], ["O", 0.5152, 0.9386, 0.9104], ["O", 0.1621, 0.4097, 0.5379], ["O", 0.6515, 0.4842, 0.965], ["O", 0.2453, 0.432, 0.9571], ["O", 0.0523, 0.5386, 0.6529], ["O", 0.379, 0.8835, 0.9854], ["O", 0.7296, 0.3556, 0.8349], ["O", 0.7987, 0.4492, 0.4829], ["O", 0.1009, 0.6502, 0.5833], ["O", 0.7517, 0.9651, 0.9611], ["Ge", 0.1162, 0.4161, 0.6766], ["Ge", 0.3507, 0.0305, 0.8043], ["O", 0.1274, 0.433, 0.7251], ["O", 0.9654, 0.8098, 0.9591], ["Ge", 0.6133, 0.4632, 0.8339], ["O", 0.9894, 0.8817, 0.7564], ["O", 0.3844, 0.3489, 0.5062], ["O", 0.8876, 0.9281, 0.8263], ["O", 0.4147, 0.2963, 0.9804], ["Ge", 0.6986, 0.1182, 0.6526], ["O", 0.8556, 0.1252, 0.6533], ["O", 0.3301, 0.9033, 0.5011], ["O", 0.499, 0.4539, 0.6482], ["O", 0.0589, 0.1933, 0.5719], ["O", 0.5395, 0.4514, 0.8819], ["O", 0.9274, 0.6718, 0.7153], ["O", 0.2724, 0.9185, 0.6884], ["O", 0.6698, 0.9836, 0.6277], ["O", 0.2085, 0.4843, 0.4644], ["O", 0.3038, 0.2487, 0.5851], ["O", 0.1687, 0.7212, 0.7378], ["Ge", 0.0314, 0.329, 0.5492], ["O", 0.6641, 0.8395, 0.8082], ["O", 0.5931, 0.2667, 0.9175], ["O", 0.0433, 0.8553, 0.6749], ["O", 0.6175, 0.2761, 0.7624], ["O", 0.2435, 0.088, 0.8361], ["O", 0.1211, 0.6056, 0.4033], ["Ge", 0.3157, 0.3681, 0.4629], ["Ge", 0.1954, 0.1326, 0.5877], ["Ge", 0.1534, 0.5358, 0.508], ["O", 0.4227, 0.4122, 0.4285], ["O", 0.623, 0.1081, 0.4108], ["O", 0.4331, 0.1276, 0.7763], ["O", 0.7365, 0.6713, 0.4985], ["O", 0.093, 0.089, 0.41], ["O", 0.9563, 0.4241, 0.5811], ["Ge", 0.4674, 0.2871, 0.886], ["O", 0.4938, 0.727, 0.4768], ["Ge", 0.6352, 0.845, 0.649], ["O", 0.9809, 0.4158, 0.4289], ["O", 0.7319, 0.0399, 0.7677], ["O", 0.8095, 0.2297, 0.4417]]}, "definitions": "The barrier for holes is the channel's valence edge less the insulator's, and that for electrons is the insulator's conduction edge less the channel's. By our own rule, the glass's valence edge passes over one filled level for every 20 anions, which in oxides usually puts it 0.2 to 0.7 eV under the highest, and with nitrogen can put it further. Its conduction edge passes over up to as many empty levels that are spread over fewer than ten atoms.", "notes_on_the_results": {"why_null": "Most of this design's stacks have no gap, so charge can cross their interfaces and pin the line-up. The mean barriers are left null, as are those of each stack with no gap."}, "run_times": ["r²SCAN and HSE06 on the channel's crystal in our DFT code (8 atoms): 40 s on 16 vCPUs (AMD EPYC).", "melt, quench and vibrations of the glass with PET-MAD, 6 runs (114 atoms): 2,234 to 2,953 s each on 4 vCPUs (AMD EPYC).", "r²SCAN relaxation of the glass in our DFT code, 6 runs (114 atoms): 148 to 634 s each on 16 vCPUs (AMD EPYC, Intel Xeon).", "levels of the glass in our DFT code, once with HSE06 and twice with dielectric-dependent PBE0, 6 runs (114 atoms): 408 to 4,064 s each on 16 vCPUs (AMD EPYC, Intel Xeon).", "melt and quench of the insulator on the channel with PET-MAD, 10 runs (236 atoms): 1,265 to 1,844 s each on 16 vCPUs (AMD EPYC).", "r²SCAN relaxation of the stack in our DFT code, 10 runs (236 atoms): 173 to 905 s each on 16 vCPUs (AMD EPYC, Intel Xeon)."]}